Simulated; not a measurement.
{"formula": "ZrTeO5", "space_group": "C2/c", "property": "band gap under pressure", "method": {"name": "r²SCAN, from cells of slightly less and more volume with the shape and atoms relaxed, at 0 K", "program": "dft", "known_error": "In our tests of r²SCAN on nine mostly stiff crystals without moments, the gap's dE/d ln V was on average 1.0 eV from the measured one and its dE/dP 7 meV per GPa, though a soft crystal's error per GPa can be many times that."}, "notes": ["The slopes leave out spin–orbit coupling, which can change them.", "The remaining notes are on the crystal's structure and ground state.", "The gap in r²SCAN is typically 20 to 30% too narrow, by our tests."], "structure": {"cell": {"a": 8.547, "b": 6.223, "c": 7.372, "beta": 115.44}, "sites": [["Zr", "4e", 0, 0.4632, 0.25], ["Te", "4a", 0, 0, 0], ["O", "4e", 0, 0.1014, 0.25], ["O", "8f", 0.012, 0.3028, 0.9667], ["O", "8f", 0.2407, 0.0226, 0.6251]], "relaxed_in": "r²SCAN", "starting_structure": "a guess, made by putting other elements into another crystal's structure, and relaxing or resizing it with learned potentials"}, "values": {"gap_slope_with_pressure_meV_per_GPa": 49.4, "gap_slope_with_log_volume_eV": -9.99, "least_direct_gap_slope_with_log_volume_eV": -10.9, "hydrostatic_bulk_modulus_GPa": 202}, "ground_state": {"method": "r²SCAN", "program": "dft", "energy_above_hull_meV_per_atom": 0, "band_gap_eV": 2.56, "band_gap_with_spin_orbit_eV": 2.57, "magnetic_order": "none"}, "notes_on_the_results": {"notes": ["With 2% less and more volume (steps of 0.02 in ln V), and the shape and atoms relaxed, the pressure changes by +4.22 and −3.87 GPa, which is a bulk modulus of 202 GPa. Each 1% of volume changes a by 0.30%, b by 0.33% and c by 0.40%, and the angles too.", "The r²SCAN gap changes by +203 meV when squeezed and by −196 meV when stretched, so dE/d ln V is −9.99 eV and dE/dP is 49.4 meV per GPa.", "The least direct gap changes by +223 meV when squeezed and by −213 meV when stretched, so its dE/d ln V is −10.90 eV and its dE/dP is 53.9 meV per GPa."]}, "run_times": {"this_property": ["r²SCAN relaxation in a fixed cell, 7 runs (14 atoms, 245 k-points): from 12 s to 19 s (both of those: 4 steps) on 16 vCPUs (AMD EPYC), summing to 1.8 min.", "r²SCAN single point with band energies, 3 runs (14 atoms, bands at 43 k-points): from 15 s to 16 s (both of those: 63 k-points) on 4 vCPUs (AMD EPYC), summing to 47 s.", "Together these used 31 vCPU-minutes."]}}